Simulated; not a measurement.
{"formula": "NiTiO3", "space_group": "R-3", "property": "relaxed structure and ground state", "method": {"name": "vdW-DF-cx", "program": "VASP 6.6.1", "in_general": "The crystal is relaxed with density functional theory in VASP, a plane-wave PAW code, using vdW-DF-cx, a nonlocal van der Waals functional, with spin. DFT starts from a learned potential's guess (PET-MAD or PET-OMat) where that lies near the starting structure, and from the starting structure too where the guess goes far. A few collinear magnetic orders are tried wherever a moment survives, and the relaxation keeps the starting symmetry unless such an order lowers it. All this is at 0 K, for perfectly ordered crystals, without zero-point energy, spin–orbit coupling or a Hubbard U. VASP gives the energies, forces and stresses, and our own optimiser moves the atoms and the cell, with the stress corrected for the finite cutoff.", "caveats": ["This functional's exchange is a GGA's, which makes a magnetic insulator's gap far too narrow, or closes it. In our test rev-vdW-DF2 gave NiCl₂ 1.0 eV, where HSE06 gave 4.2."]}, "notes": ["This functional's exchange is a GGA's, which makes a magnetic insulator's gap far too narrow, or closes it. In our test rev-vdW-DF2 gave NiCl₂ 1.0 eV, where HSE06 gave 4.2."], "structure": {"cell": {"a": 5.018, "c": 13.589}, "sites": [["Ni", "6c", 0, 0, 0.1513], ["Ti", "6c", 0, 0, 0.356], ["O", "18f", 0.0113, 0.6976, 0.2522]], "relaxed_in": "vdW-DF-cx", "starting_structure": "a measured one from the Crystallography Open Database", "before_relaxation": {"space_group": "R-3", "cell": {"a": 5.032, "c": 13.792}, "sites": [["Ni", "6c", 0, 0, 0.1494], ["Ti", "6c", 0, 0, 0.3555], ["O", "18f", 0.0178, 0.7027, 0.2545]]}}, "values": {"volume_Å3_per_atom": 9.88, "density_g_per_cm3": 5.2, "formation_energy_eV_per_atom": -2.186, "band_gap_eV": 1.02, "least_direct_gap_eV": 1.14, "magnetic_order": "antiferromagnetic", "net_spin_moment_μB_per_formula_unit": 0.0, "largest_atomic_spin_moment_μB": 1.46}, "measured": ["Measured at an unlisted temperature: a = 5.032 Å and c = 13.792 Å (Liferovich and Mitchell, Physics and Chemistry of Minerals, 2005; COD 9007389). The relaxed volume is 2.0% smaller. In the measured cell, the relaxed fractional coordinates put every atom within 0.05 Å of its measured place."], "notes_on_the_results": {"notes": ["Relaxed NiTiO₃: space group R-3, 10 atoms in the primitive cell, 9.88 Å³ per atom, 5.20 g/cm³", "Neighbours: Ni has 6 O (3 at 2.02 and 3 at 2.07 Å) [NiO₆ octahedron, angles 81 to 100°]. Ti has 6 O (3 at 1.88 and 3 at 2.09 Å) [TiO₆ octahedron, uneven bonds, angles 80 to 103°]. O has 2 Ti at 1.88 and 2.09 Å and 2 Ni at 2.02 and 2.07 Å. The shortest Ni–Ti distance is 2.78 Å, Ni–Ni 2.93 Å and Ti–Ti 2.96 Å.", "Formation energy: −2.186 eV per atom, from ferromagnetic fcc Ni (space group Fm-3m), ω-Ti (space group P6/mmm; vdW-DF-cx puts this form 14 meV per atom lower than hcp Ti) and O₂ molecules.", "Magnetism: antiferromagnetic, with no net moment. Spins are parallel out to 2.93 Å, and opposed in all of the Ni–Ni pairs at 4.11 Å and in none at 5.02 Å. The spins form alternating (001) layers, 4.5 Å apart. The moments within atomic spheres, whose radii are about 0.4 of each atom's shortest bond and so grow with it, are Ni ±1.46, Ti ±0.06, O ±0.09 μB.", "This is the lowest state found from nine collinear starts. On the structure relaxed from parallel spins, rougher runs with fewer k-points give the states these energies in meV per Ni, by the share of Ni–Ni pairs that are opposed: this order (none at 2.93 Å and all at 4.11 Å), −15.3; all at 2.93 Å and none at 4.11 Å, −10.8; all at 2.93 Å and all at 4.11 Å, −10.4; 2/3 at 2.93 Å and none at 4.11 Å, −10.4; parallel, 0. With the full k-points, and relaxed only where that promised a gain, this state lies 15.7 meV per Ni below parallel spins. Relaxing this order promised next to no gain, so its structure is the one to which the parallel start relaxed. The list leaves out further states, from −7.5 up.", "Band gap (vdW-DF-cx): 1.02 eV, indirect. The least direct gap is 1.14 eV. That is in the zone of the magnetic cell, which is twice as large as the crystal's primitive cell and folds its bands."]}, "run_times": {"this_calculation": ["VASP, vdW-DF-cx single point, 7 runs (10 atoms): from 36 s (4×4×4 k-mesh, spin-polarised, light settings) to 2.0 min (6×6×6 k-mesh, spin-polarised) on 16 vCPUs (AMD EPYC), summing to 9.7 min.", "VASP, vdW-DF-cx single point, 7 runs (20 atoms, spin-polarised): from 1.8 min (49 k-points, light settings) to 3.2 min (64 k-points, light settings) on 32 vCPUs, summing to 18 min.", "The learned potential PET-OMat, finite-difference Hessian to precondition DFT's relaxation (10 atoms): 11 s on 4 vCPUs (AMD EPYC).", "VASP, vdW-DF-cx relaxation (10 atoms, 100 k-points, spin-polarised, 4 steps): 6.3 min on 16 vCPUs (AMD EPYC).", "VASP, vdW-DF-cx single point with band energies (20 atoms, 108 k-points, bands at 56 k-points, spin-polarised): 9.5 min on 32 vCPUs (AMD EPYC).", "Together these used 19 vCPU-hours."]}}